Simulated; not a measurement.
{"formula": "LiCuGeF6", "space_group": "P-31c", "property": "effective masses", "method": {"name": "r²SCAN without spin–orbit coupling or phonons, as the bare bands' conductivity masses, averaged over each edge's carriers at 300 K", "program": "The DFT code and BoltzTraP2 26.3.1"}, "notes": ["A carrier's mass is the harmonic mean over directions.", "The distance to the next band is the least at one k-point, among the states within 0.1 eV of the edge.", "Spin–orbit coupling splits a degenerate valence top, and can make the holes' density-of-states mass lighter.", "The remaining notes are on the crystal's structure and ground state.", "r²SCAN puts Cu's and Ag's filled d levels too high, so such a compound's gap is typically 1 to 2 eV too narrow, and can close."], "caution": "Some of these results are doubtful; see the notes after them.", "structure": {"cell": {"a": 5.036, "c": 9.265}, "sites": [["Li", "2c", "1/3", "2/3", 0.25], ["Cu", "2b", 0, 0, 0], ["Ge", "2d", "2/3", "1/3", 0.25], ["F", "12i", 0.0296, 0.376, 0.64]], "relaxed_in": "r²SCAN", "starting_structure": "a calculated one from the Alexandria database"}, "values": {"electron_mass_mₑ": 0.59, "electron_masses_by_direction_mₑ": {"in the ab plane": 0.6, "along c": 0.58}, "electron_density_of_states_mass_mₑ": 0.59, "effective_density_of_conduction_states_at_300_K_per_cm3": 1.1e+19, "conduction_bottom_at": "Γ", "distance_to_the_next_conduction_band_eV": 1.58, "hole_mass_mₑ": 14, "hole_masses_by_direction_mₑ": {"in the ab plane": 16, "along c": 11}, "hole_density_of_states_mass_mₑ": 32, "effective_density_of_valence_states_at_300_K_per_cm3": 4.5e+21, "valence_top_at": "Γ", "distance_to_the_next_valence_band_eV": 0.0}, "ground_state": {"method": "r²SCAN", "program": "dft", "energy_above_hull_meV_per_atom": 87, "magnetic_order": "none"}, "notes_on_the_results": {"notes": ["Two bands meet at the valence top, to within 5 meV.", "The gap of these bands, 0.58 eV, is well under HSE06's with spin–orbit coupling, 2.54, so their edges may be other states than the real ones, or have other shapes.", "The interpolation failed our checks on a uniform k-mesh of 320 points, so these masses are from one of 1,008, with any finer points near the band edges.", "A check of the slopes at some points suggests that the interpolation makes the holes about 10% too heavy."], "on_the_method": {"known_error": "We have no test on bands as narrow as its holes', whose masses depend strongly on the functional, and whose real carriers often hop as small polarons."}}, "run_times": {"this_property": ["r²SCAN single point with band energies, 9 runs (18 atoms, 144 k-points): from 5 s (bands at 40 k-points) to 18 s (bands at 320 k-points) on 16 vCPUs, summing to 1.7 min.", "r²SCAN single point with band energies (18 atoms, 144 k-points, bands at 29 k-points): 22 s on 4 vCPUs (Intel Xeon).", "BoltzTraP2, band interpolation and Boltzmann transport, 2 runs (18 atoms, 11 bands): 8 s (172 irreducible k-points) and 22 s (858 irreducible k-points) on 4 vCPUs (Intel Xeon).", "Together these used 31 vCPU-minutes."]}}